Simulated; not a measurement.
{"formula": "NbCr4Sn", "space_group": "F-43m", "property": "Bader charges", "method": {"name": "r²SCAN, with Bader's analysis of the density", "program": "our DFT code", "known_error": "In our tests on over 100 crystals, our DFT code's and VASP's mean charges of an element differed by 0.01 e in the median, and by about 0.3 e at most, in perchlorates, where our DFT code's match a calculation with all the electrons."}, "notes": ["A Bader charge is not an oxidation state: in a salt it's usually smaller, and in an alloy it also counts how the atoms share the space.", "Our own script averages the atoms' charges, and gives any maximum of the density on a bond between two like atoms of a non-metal or metalloid to those atoms.", "Electrons between the atoms, as in an electride, count as an atom's unless the density has a maximum there.", "The values leave out spin–orbit coupling.", "The remaining notes are on the crystal's structure and ground state.", "r²SCAN puts the magnetic metals Cr, Fe and Co too low in energy beside many of their compounds, so one that has been made can seem unstable, most of all where that element is among its competing phases."], "values": {"mean_charges_e": {"Nb": 0.7, "Cr": -0.13, "Sn": -0.19}, "mean_basin_volumes_Å3": {"Nb": 15.0, "Cr": 12.4, "Sn": 18.4}}, "structure": {"cell": {"a": 6.921}, "sites": [["Nb", "4a", 0, 0, 0], ["Cr", "16e", 0.6251, 0.6251, 0.6251], ["Sn", "4c", 0.25, 0.25, 0.25]], "relaxed_in": "r²SCAN", "starting_structure": "a calculated one from the Alexandria database"}, "ground_state": {"method": "r²SCAN", "program": "our DFT code", "energy_above_hull_meV_per_atom": 272, "magnetic_order": "none"}, "run_times": {"this_property": ["Our DFT code, r²SCAN single point with Bader charges (6 atoms, 10×10×10 k-mesh): 30 s on 4 vCPUs (Intel Xeon)."]}}